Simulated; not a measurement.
{"property": "core-level binding energies and their shifts (XPS)", "surface": "bare W(110)", "species": "HfF4 (hafnium tetrafluoride), adsorbed whole. Its Hf is bonded to 1 W of the surface; 3 of its F are each bonded to 1 W of the surface.", "structure_from": "r²SCAN+rVV10 in our DFT code relaxed it, after a search with a learned potential. It's the lowest structure found in which the adsorbate stays whole, and its reactions, which may lead lower, weren't searched for. In that functional it lies at -2.18 eV from the clean slab and the free adsorbate.", "series": ["Core levels after adsorption of compounds of Hf on bare W(110), changing the ligands", "Core levels after adsorption of the compounds MF4 on bare W(110), changing the central atom M", "Core levels after adsorption of HfF4 on the close-packed faces of bare metals, changing the metal", "Core levels after adsorption of HfF4 on the metals, nitrides and oxides that meet in selective deposition, changing the surface"], "slab": "The slab was cut from the bulk crystal, with 4 atomic layers. The lowest 2 are held at the bulk's places. Here its cell has 64 W, Hf and 4 F in all, on 1.13 nm², which makes 0.88 of the added species per nm².", "definition": "A binding energy is the energy that takes one electron out of that atom's core shell, with the other electrons relaxed and the nuclei held, as in the main line of an X-ray photoelectron spectrum (XPS). It counts from the Fermi level. For a shift from a gas, the clean face's work function is added. A shift is this line less the other, so that a positive one is a higher binding energy. Its initial-state part is the change in the depth of the shell's Kohn–Sham level without a hole, and its final-state part is the rest, which is negative where the hole is better screened. Satellites, multiplets and vibrations are left out.", "method": "Plane-wave PAW DFT in VASP 6.6.1, in r²SCAN, RPBE and PBEsol, all on that one structure, with a cutoff of 450 eV, real-space projectors, Gaussian smearing of 0.15 eV, a Γ-centred 3×3 mesh, and the Coulomb kernel cut off across the vacuum. The PAW files are W_sv_GW, Hf_sv_GW and F. Each energy is the difference of two self-consistent total energies, with and without the hole (ΔSCF). The hole is spherical and has no spin, and the rest of the core is frozen. The runs have no spin. The electron goes to the Fermi level. Our own classical correction, for a charge and its mirror image with the calculated dipole, takes out the repulsion of the hole's periodic images. Charges are Bader's, from critic2, and count the hole's own. They're only a rough guide to a shift, since a hole makes its atom's basin swell, and the border between two atoms of one element moves easily. So a species' gain of Bader electrons overstates what the hole draws from the slab, most of all where its atom is bonded to the surface. A bond here is a distance within about 0.4 Å of the sum of two covalent radii.", "scale": "The calculation gives only differences, so each functional is made to match one measured line of each element, which no shift depends on: Hf 4f7/2 at 14.2 eV from the Fermi level in hafnium (as given by the X-Ray Data Booklet); F 1s at 694.31 eV in HF gas (as given by Beach, 1985); W 4f7/2 at 31.4 eV from the Fermi level in tungsten (as given by the X-Ray Data Booklet).", "known_errors": "Our lab check was on faces of metals, clean and with atoms or small molecules. r²SCAN missed 19 measured shifts of the substrate's own top atoms by 0.07 eV on average, or 20% of their mean size (RPBE by 0.06 eV and PBEsol by 0.06 eV), and by 0.1 at most, and had the right sign in 15 of the 15 of 0.2 eV or more. It missed 34 binding energies by 0.20 eV on average, or 0.05% (RPBE by 0.26 eV and PBEsol by 0.27 eV), and by 0.7 at most. In a change of those from one species or surface to another it missed by 0.29 eV, or 23% of the changes' mean size. That met our own marks. It had no case like this one, with such a species on this sort of substrate, so these values' errors may be larger. A transition metal's own line in a compound is less sure: r²SCAN missed 6 measured shifts of Ti, Cr, Fe and Co between gases by 0.45 eV on average, or 18% (HSE06 by 0.30 eV). The scale of Hf is set in a metallic crystal, and carries over to other materials less well. On such scales r²SCAN's binding energies of gases were off from measurements by -0.1 to +0.1 eV for Sn, -1.2 to -0.3 eV for Ti, -1.1 to -0.3 eV for Cr, +0.3 to +0.4 eV for Fe and +0.2 to +0.9 eV for Co (at most 0.3%), and no other element was tested. A distance between such a line and another element's has that error too, and shifts between like compounds should be surer. On the molecules by which we chose the PAW files, r²SCAN's shifts differed on average from those of all-electron PySCF, whose whole core relaxes, by 0.04 eV for Hf (2%; 3 molecules; 0.25 eV in the final-state part alone), 0.03 eV for F (3%; 8 molecules; 0.01 eV in the final-state part alone) and 0.07 eV for W (1%; 4 molecules; 0.03 eV in the final-state part alone). In tests on Al, Cu or Ru, a line moved by 0.02 eV on average and 0.07 at most with the holes twice as far apart, at the same coverage (6 holes, in PBEsol); by 0.01 eV on average and 0.02 at most with a finer k-mesh (6 holes, in PBEsol); by 0.04 eV on average and 0.14 at most with a cutoff of 600 eV and exact projectors (6 holes, in r²SCAN). At the top of a tall species the holes' distance moved one by 0.11 eV. No thicker slab of a metal was tested. No shift of a surface species from a free molecule was checked against measurements, and such a one also has the error of the face's vacuum level. The lines are for this coverage, and include the field of the species in the other cells. In three PBEsol tests outside metals, a quarter of the coverage moved a line by 0.14 to 0.37 eV, or 14 to 27% of the species' change to the vacuum level. A line also depends on its structure: bonds 0.02 Å shorter moved one molecule's Hf 4f by 0.22 eV.", "substrate": {"about": "Its own lines are of a hole in a supercell of 64 atoms of the bulk crystal, at the slab's calculated lattice. The scales' crystals have lattices of their own, so even a pure metal's line can differ a little from the one that sets its scale.", "binding_energy_eV": {"W 4f7/2": {"r²SCAN": 31.39, "RPBE": 31.39, "PBEsol": 31.39}}, "clean_face's_work_function_eV": {"r²SCAN": 4.92, "RPBE": 4.68, "PBEsol": 4.92}, "work_function_with_the_species_in_r²SCAN_eV": 5.07}, "lines": [{"line": "Hf 4f7/2", "atom": "Hf1", "which_is": "Hf in HfF4, bonded to 4 F, and to W of the surface", "atoms_like_it_with_itself": 1, "bond_lengths_ang": {"F": [1.9, 2.05, 2.05, 2.06], "surface W": [2.77]}, "height_over_the_clean_face's_outermost_heavy_atom_ang": 2.4, "binding_energy_eV": {"r²SCAN": 15.67, "RPBE": 15.59, "PBEsol": 15.52}, "shifts": [{"from": "free HfF4's Hf bonded to 4 F", "eV": {"r²SCAN": -4.62, "RPBE": -4.54, "PBEsol": -4.42}, "initial-state_part_in_r²SCAN_eV": -0.46, "final-state_part_in_r²SCAN_eV": -4.16}], "in_r²SCAN": {"bader_charge_without_and_with_the_hole_e": [2.23, 1.9], "species'_gain_of_bader_electrons_with_the_hole": 1.2, "correction_for_the_hole's_images_already_included_eV": 0.0}}, {"line": "F 1s", "atom": "F2", "which_is": "F in HfF4, bonded to Hf, and to W of the surface", "atoms_like_it_with_itself": 3, "bond_lengths_ang": {"Hf": [2.05], "surface W": [2.16]}, "height_over_the_clean_face's_outermost_heavy_atom_ang": 2.3, "binding_energy_eV": {"r²SCAN": 684.83, "RPBE": 684.8, "PBEsol": 684.9}, "shifts": [{"from": "free HfF4's F bonded to Hf", "eV": {"r²SCAN": -2.85, "RPBE": -2.94, "PBEsol": -2.8}, "initial-state_part_in_r²SCAN_eV": 0.3, "final-state_part_in_r²SCAN_eV": -3.15}], "in_r²SCAN": {"bader_charge_without_and_with_the_hole_e": [-0.75, -0.05], "species'_gain_of_bader_electrons_with_the_hole": 0.53, "range_of_the_like_atoms'_initial-state_shifts_from_this_one_eV": [0.0, 0.09], "correction_for_the_hole's_images_already_included_eV": -0.01}}, {"line": "F 1s", "atom": "F3", "which_is": "F in HfF4, bonded to Hf", "atoms_like_it_with_itself": 1, "bond_lengths_ang": {"Hf": [1.9]}, "height_over_the_clean_face's_outermost_heavy_atom_ang": 3.9, "binding_energy_eV": {"r²SCAN": 684.54, "RPBE": 684.57, "PBEsol": 684.6}, "shifts": [{"from": "free HfF4's F bonded to Hf", "eV": {"r²SCAN": -3.14, "RPBE": -3.17, "PBEsol": -3.11}, "initial-state_part_in_r²SCAN_eV": -0.74, "final-state_part_in_r²SCAN_eV": -2.4}], "in_r²SCAN": {"bader_charge_without_and_with_the_hole_e": [-0.69, 0.02], "species'_gain_of_bader_electrons_with_the_hole": 0.73, "correction_for_the_hole's_images_already_included_eV": -0.11}}, {"line": "W 4f7/2", "atom": "W4", "which_is": "surface W bonded to 10 W, and to Hf of the species", "atoms_like_it_with_itself": 1, "bond_lengths_ang": {"W": "2.63 to 3.30", "species Hf": [2.77]}, "height_over_the_clean_face's_outermost_heavy_atom_ang": -0.1, "binding_energy_eV": {"r²SCAN": 30.73, "RPBE": 30.78, "PBEsol": 30.8}, "shifts": [{"from": "the substrate's own line", "eV": {"r²SCAN": -0.66, "RPBE": -0.61, "PBEsol": -0.59}, "initial-state_part_in_r²SCAN_eV": -0.58, "final-state_part_in_r²SCAN_eV": -0.08}], "in_r²SCAN": {"bader_charge_without_and_with_the_hole_e": [-0.33, -0.95], "correction_for_the_hole's_images_already_included_eV": 0.0}}, {"line": "W 4f7/2", "atom": "W5", "which_is": "surface W bonded to 10 W, and to F of the species", "atoms_like_it_with_itself": 3, "bond_lengths_ang": {"W": "2.71 to 3.22", "species F": [2.16]}, "height_over_the_clean_face's_outermost_heavy_atom_ang": 0.1, "binding_energy_eV": {"r²SCAN": 31.51, "RPBE": 31.5, "PBEsol": 31.51}, "shifts": [{"from": "the substrate's own line", "eV": {"r²SCAN": 0.12, "RPBE": 0.11, "PBEsol": 0.12}, "initial-state_part_in_r²SCAN_eV": 0.29, "final-state_part_in_r²SCAN_eV": -0.17}], "in_r²SCAN": {"bader_charge_without_and_with_the_hole_e": [0.28, -0.3], "range_of_the_like_atoms'_initial-state_shifts_from_this_one_eV": [-0.2, 0.0], "correction_for_the_hole's_images_already_included_eV": 0.0}}], "agreement_of_the_functionals": {"shifts_whose_sign_they_agree_on": 5, "shifts_whose_sign_they_disagree_on": 0, "their_mean_span": "0.10 eV, or 4% of the shifts' mean size"}, "clean_face's_top_atoms'_binding_energies_in_r²SCAN_eV": ["W bonded to 10 W, 0.0 Å deep: 31.16", "W bonded to 14 W, 2.2 Å deep: 31.40"], "structure": {"about": "In Å, with z along the outward normal. The atoms with lines are numbered, and the rest of the species and the slab's nearest atoms follow.", "cell_ang": [[10.951, 0.0, 0.0], [-3.65, 10.325, 0.0], [0.0, 0.0, 21.0]], "atoms": ["Hf1 0.00 0.00 0.00", "F2 1.88 -0.81 -0.15", "F3 -0.69 -0.98 1.47", "W4 -0.70 -1.00 -2.49", "W5 2.07 -0.97 -2.29", "F -1.39 1.50 -0.15", "F 1.18 1.66 -0.24", "W 1.20 1.69 -2.38", "W -1.60 1.63 -2.29", "W -1.59 -2.25 -4.62", "W 0.26 0.37 -4.58", "W 0.25 -3.53 -2.41", "W 2.98 -3.52 -2.43", "W -3.41 -0.94 -2.41", "W 4.82 -0.93 -2.43", "W 1.16 -2.23 -4.58", "W 2.98 0.36 -4.57", "W -2.49 0.35 -4.58", "W -2.48 -3.50 -2.44", "W 3.89 -2.21 -4.58", "W 3.93 1.66 -2.45", "W 3.91 -6.07 -2.45"]}, "run_times": ["the ground state of a slab in VASP, in PBEsol and then RPBE and then r²SCAN (69 atoms): 5,717 s on 16 vCPUs (AMD EPYC).", "a core hole of a slab in VASP, in PBEsol and then RPBE and then r²SCAN, 5 runs (69 atoms): 3,037 to 7,787 s each on 16 vCPUs (AMD EPYC, Intel Xeon)."]}